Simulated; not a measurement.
{"step": "CH2CH2I* → CH2CHI* + H*", "face": "Pt(111)", "about": "Part of a network of reactions for the thermal atomic layer deposition of Pt on itself. The slab was cut from the crystal at rev-vdW-DF2's lattice (a = 3.954 Å), and is 6.8 Å thick, with its lowest 50% of atoms held. In rev-vdW-DF2's tests of this slab with Cl, CO and an adatom, a finer k-mesh than the energies' moved an energy of adsorption by up to 0.02 eV (1.5%), a wider cell (where the site was the same) by 0.03 eV (1.7%), and more held layers by 0.04 eV (2.7%), where the percentages are of those energies' mean size.", "method": "Plane-wave PAW DFT in our DFT code. rev-vdW-DF2 made the structures and vibrations, from starts that learned potentials proposed, and r²SCAN+rVV10, optB88-vdW and RPBE are single points on those structures. optB88-vdW is close kin to rev-vdW-DF2, so their agreement shows little, and RPBE has no dispersion, so it binds large fragments too weakly. A star marks what is adsorbed. Each fragment is alone in its cell on a clean face, where a film that grows is crowded and rough. Energies are electronic, with no zero-point energy unless they say so. The slab is Pt76, with its lowest 38 atoms held, in a cell of 1.29 nm² by 25 Å, with a dipole correction. Its k-mesh is 2×2 shifted for structures and 3×3 shifted for energies, which are extrapolated from a Gaussian smearing of 0.2 eV. Each energy had a search for lower electronic states. rev-vdW-DF2's also tested for a magnet, and the other methods have spin only where it found one. Wavenumbers are with the slab held still, so by the reduced mass the stretch of a bond to one of its atoms is too low, by up to about half where that atom is much the lighter. Reactants and products are each at their lowest found, and apart, from runs that aren't among those timed here. Atoms count as bonded within 1.22 times the sum of their covalent radii plus 0.1 Å, and hollows of different stacking aren't told apart.", "search": "The learned potential PET-MAD began 18 scans and 40 guesses with the bonds half made, and refined the lowest, which it also tried at 24 other places. Another learned potential climbed from 32 copies of the lowest tops. DFT tried 3 of the lowest paths, and a lower one may exist. Moves between sites and conformers are taken to be faster than the step. One calculator jumped between all these structures, which is the likely cause of any warning on its trajectory's energy.", "known_errors": ["Against 15 barriers of small molecules on Ru, Rh, Ir and NiAl, derived from measurements (three are those of functionals that match molecular beams, one of them RPBE), the mean absolute error was 0.41 eV (46% of the mean size) in rev-vdW-DF2, 0.50 (55%) in r²SCAN+rVV10, 0.35 (39%) in optB88-vdW and 0.16 (18%) in RPBE. On average rev-vdW-DF2 put the 7 from the gas 0.56 eV (77%) too low, the 5 splittings on the surface 0.29 eV (31%) too low and the 3 recombinations 0.28 eV (22%) too high. In rev-vdW-DF2, 29 differences between them of over 0.2 eV (0.87 on average) were 58% off, and 86% had the right sign. So rev-vdW-DF2 missed our pass mark (0.2 eV and 25%, with differences under 50% off and 85% right in sign). RPBE met it. Trends between faces are barely tested. No measured case had a halogen, a precursor or a large ligand, or was on Mo or a silicide.", "A random 162 steps were searched again on PET-MAD alone, about three times as hard and from another seed. In rev-vdW-DF2 its top was over 0.1 eV lower (about 14% of a typical barrier) in 24, and that much higher in 11. Only 10 of the lower ones were converged saddles that lead to the products, and those were at most 0.5 eV lower.", "As a test of the program alone, VASP made r²SCAN+rVV10 single points on the same structures for 1099 steps of smaller fragments without spin. Its barriers differed from our DFT code's by a mean 0.004 eV (0.6% of their mean size), and by at most 0.03."], "outcome": "The top is a saddle that was converged on DFT's forces, with a negative curvature along its mode. DFT relaxations from its two sides gave the structures before and after it. Those could stop at 0.05 eV/Å, so either may be a shelf and no true minimum.", "top_above_the_reactants_eV": {"rev-vdW-DF2": 0.96, "r²SCAN+rVV10": 0.94, "optB88-vdW": 1.08, "RPBE": 1.14, "range": "0.20 eV, 19% of their mean size (0.14 eV without RPBE)"}, "reaction_energy_eV": {"rev-vdW-DF2": -0.23, "r²SCAN+rVV10": -0.34, "optB88-vdW": -0.12, "RPBE": -0.04, "range": "0.30 eV, 164% of their mean size (0.22 eV without RPBE)", "signs": "agree"}, "rates": {"about": "By transition-state theory, at kT/h over the highest in free energy of the top and the two sides, with no tunnelling, diffusion or count of equivalent paths. Where two fragments meet, a constant is per site, and is to be multiplied by both coverages. The adsorbate's atoms vibrate harmonically on a rigid slab, with imaginary modes and those under 50 cm⁻¹ raised to that, which understates the entropy of what is loosely bound.", "°C": [200, 300, 400], "forward": {"rev-vdW-DF2_zero_point_change_to_the_top_eV": -0.16, "rev-vdW-DF2_prefactor_over_the_top_at_300_°C_per_s": "4.3e+12", "log10_rate_constant_per_s": {"rev-vdW-DF2": [4.0, 5.5, 6.6], "r²SCAN+rVV10": [4.2, 5.7, 6.8], "optB88-vdW": [2.7, 4.5, 5.8], "RPBE": [2.1, 4.0, 5.3], "range": [2.1, 1.7, 1.5], "range_without_RPBE": [1.5, 1.2, 1.0]}}, "backward": {"rev-vdW-DF2_zero_point_change_to_the_top_eV": 0.01, "rev-vdW-DF2_prefactor_over_the_top_at_300_°C_per_s": "1.0e+13", "log10_rate_constant_per_s": {"rev-vdW-DF2": [0.1, 2.4, 4.0], "r²SCAN+rVV10": [-0.8, 1.6, 3.3], "optB88-vdW": [0.0, 2.3, 4.0], "RPBE": [0.3, 2.5, 4.1], "range": [1.1, 0.9, 0.8], "range_without_RPBE": [0.9, 0.8, 0.7]}}}, "in_rev-vdW-DF2": {"apart": {"CH2CH2I*": "C to 1 Pt; I to 3 Pt", "CH2CHI*": "C to 1 Pt (×2); I to 2 Pt", "H*": "H to 3 Pt"}, "along_the_path": {"before": {"eV_against_the_top_on_the_structures_mesh": -0.96, "parting_C4–H6_Å": 1.1, "bonded": "C to 1 Pt; I to 1 Pt"}, "top": {"eV_against_the_top_on_the_structures_mesh": 0.0, "parting_C4–H6_Å": 1.43, "bonded": "C to 1 Pt (×2); H to 1 Pt; I to 2 Pt"}, "after": {"eV_against_the_top_on_the_structures_mesh": -1.1, "parting_C4–H6_Å": 3.27, "bonded": "C to 1 Pt (×2); H to 2 Pt; I to 2 Pt"}}, "at_the_top": {"bonds_to_the_slab_Å": {"C1–Pt(s)": [2.08], "C4–Pt(s)": [2.22], "H6–Pt(s)": [1.64], "I7–Pt(s)": [2.69, 2.69]}, "own_bonds_Å": {"C1–H2": 1.1, "C1–H3": 1.1, "C1–C4": 1.5, "C4–H5": 1.1, "C4–I7": 2.29}, "bader_charge_e": 0.36, "bader_charges_e": {"C1": -0.04, "H2": 0.05, "H3": 0.05, "C4": -0.22, "H5": 0.08, "H6": 0.1, "I7": 0.34}, "work_function_eV": {"clean": 5.95, "with_it": 4.86}, "d_band_centre_of_the_bonded_atoms_when_clean_eV": -2.18, "largest_move_of_a_slab_atom_Å": 0.16, "wavenumbers_cm-1": "729i 56 65 105 172 252 322 442 460 594 678 959 992 1029 1053 1128 1359 1919 2929 2941 2999", "structure_Å": "C1 0.00 0.00 2.13; H2 -0.78 0.65 2.56; H3 0.01 -0.97 2.64; C4 1.32 0.71 2.20; H5 1.49 1.28 3.14; H6 1.44 2.00 1.59; I7 3.10 -0.72 2.27; Pt(s) -0.55 -0.38 0.16; Pt(s) 1.64 1.35 0.10; Pt(s) 2.02 -1.63 -0.03; Pt(s) 4.33 0.18 0.05"}}, "run_times": ["a search for a fragment's poses with the learned potential PET-MAD (83 atoms): 487 s on 16 vCPUs (Intel Xeon).", "a search for a step's saddles with the learned potential PET-MAD (83 atoms): 1,102 s on 16 vCPUs (AMD EPYC).", "rev-vdW-DF2 search for a saddle and its ends in our DFT code, with the learned potential PET-MAD choosing the steps, 2 runs (83 atoms): 1,139 to 1,549 s each on 16 vCPUs (AMD EPYC, Intel Xeon).", "rev-vdW-DF2 relaxation of a slab in our DFT code (76 atoms): 85 s on 16 vCPUs (Intel Xeon).", "rev-vdW-DF2 single point on a slab in our DFT code, with a search for lower electronic states, 3 runs (76 to 83 atoms): 26 to 482 s each on 16 vCPUs (AMD EPYC).", "r²SCAN+rVV10 single point on a slab in our DFT code, with a search for lower electronic states, 2 runs (76 to 83 atoms): 201 to 326 s each on 16 vCPUs (AMD EPYC).", "optB88-vdW single point on a slab in our DFT code, with a search for lower electronic states, 2 runs (76 to 83 atoms): 106 to 192 s each on 16 vCPUs (AMD EPYC, Intel Xeon).", "RPBE single point on a slab in our DFT code, with a search for lower electronic states, 2 runs (76 to 83 atoms): 88 s each on 16 vCPUs (AMD EPYC, Intel Xeon).", "searches for saddles and their ends with a learned potential, and not DFT (83 atoms): 15 s on one shared H100.", "rev-vdW-DF2 force constants of an adsorbate by finite differences in our DFT code, 2 runs (83 atoms): 469 to 916 s each on 16 vCPUs (AMD EPYC, Intel Xeon)."]}